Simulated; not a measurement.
{"formula": "TiNb2Mo", "space_group": "P4/mmm", "property": "plasma frequency and Fermi velocity", "method": {"name": "r²SCAN", "program": "The DFT code and BoltzTraP2 26.3.1", "known_error": "In our tests on 28 metals, its plasma frequencies missed the measured ones by 13% in the median and were mostly too high, most of all in the magnets Fe and FeSn, at 1.7 and 2.6 times the measured."}, "notes": ["BoltzTraP2 interpolated the bands from 2326 irreducible k-points. The sums over the Fermi surface are at 300 K, without spin–orbit coupling. The plasma frequency is Drude's, unscreened. All electrons are taken to have one mean free path λ, which isn't calculated. Correlations that make electrons heavier are left out.", "These are the figures of the magnetic order that is given, and can change much with that order."], "caution": "The crystal's structure or ground state is in some doubt; see the notes after the results.", "values": {"plasma_frequency_eV": 5.24, "rms_fermi_velocity_1e5_m_per_s": 3.8, "resistivity_times_mean_free_path_1e-16_ohm_m2": 7.43, "lowest_plasma_frequency_eV": 4.13, "highest_plasma_frequency_eV": 5.72, "resistivity_times_mean_free_path_along_best_axis_1e-16_ohm_m2": 6.26, "resistivity_times_mean_free_path_along_worst_axis_1e-16_ohm_m2": 11.9}, "structure": {"cell": {"a": 3.219, "c": 6.609}, "sites": [["Ti", "1a", 0, 0, 0], ["Nb", "2h", 0.5, 0.5, 0.2631], ["Mo", "1b", 0, 0, 0.5]], "relaxed_in": "r²SCAN", "starting_structure": "a calculated one from the Alexandria database"}, "ground_state": {"method": "r²SCAN", "program": "dft", "energy_above_hull_meV_per_atom": 42, "magnetic_order": "antiferromagnetic", "kind_of_order_is_decided_in_this_method": false}, "notes_on_the_results": {"notes": ["The plasma frequency is 5.72 eV in the ab plane and 4.13 along c, with a root mean square of 5.24. On their own k-mesh, these sums have 1.24 states per eV and atom at the Fermi level.", "The resistivity times λ is 6.26 × 10⁻¹⁶ Ω m² in the ab plane and 11.9 along c, with a harmonic mean of 7.43.", "The remaining notes are on the crystal's structure and ground state.", "Another structure of this formula, one from Alexandria in space group Immm, lies 26 meV per atom below the crystal.", "The magnetic order is undecided, since the lowest states are too close to rank with confidence. DFT often gives a metal weak moments that the real one lacks, so this one's may not be real."]}, "run_times": {"this_property": ["r²SCAN single point with band energies, 12 runs (8 atoms, 1,728 k-points, spin-polarised): from 29 s (bands at 153 k-points) to 45 s (bands at 60 k-points) on 16 vCPUs, summing to 7.4 min.", "BoltzTraP2, band interpolation and Boltzmann transport, 5 runs (8 atoms, 20 bands): from 8 s (338 irreducible k-points) to 69 s (2,326 irreducible k-points) on 4 vCPUs (Intel Xeon), summing to 2.0 min.", "Together these used 2.1 vCPU-hours."]}}